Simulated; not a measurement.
{"formula": "Ba8As3P2", "space_group": "P2/m", "property": "a calculation that gave no result", "of": {"calculation": "the spins' linear response", "settings": {"transition": "Curie", "functional": "r2SCAN"}}, "method": {"name": "the spins' linear response, for the crystal as relaxed in r²SCAN+rVV10", "program": "dft"}, "notes": ["The remaining notes are on the crystal's structure and ground state.", "r²SCAN+rVV10 can choose the wrong magnetic order, or give one to a crystal that really has none."], "caution": "The crystal's structure or ground state is in some doubt; see the notes after the results.", "structure": {"cell": {"a": 8.811, "b": 5.083, "c": 12.355, "beta": 104.22}, "sites": [["Ba", "2m", 0.1239, 0, 0.3953], ["Ba", "2m", 0.3622, 0, 0.1511], ["Ba", "2n", 0.1036, 0.5, 0.8571], ["Ba", "2n", 0.3607, 0.5, 0.6019], ["As", "1a", 0, 0, 0], ["As", "2n", 0.2715, 0.5, 0.307], ["P", "2m", 0.2348, 0, 0.6904]], "relaxed_in": "r²SCAN+rVV10", "starting_structure": "a calculated one from the Alexandria database"}, "ground_state": {"method": "r²SCAN+rVV10", "program": "dft", "energy_above_hull_meV_per_atom": 95, "magnetic_order": "ferromagnetic", "kind_of_order_is_decided_in_this_method": false}, "notes_on_the_results": {"notes": ["The calculation in r²SCAN gave no ordering temperature. The response couldn't be completed, as happens where a moment dies on the finer mesh or the state is unstable, so there are no values.", "The remaining notes are on the crystal's structure and ground state.", "The crystal's relaxation moved far from the starting structure.", "The crystal's strongest bonds, judged by their lengths, formed layers before its relaxation, and now form a three-dimensional network.", "The magnetic order is undecided, since a rougher run with opposed spins, which are slight within the atomic spheres, ended near or below parallel spins and wasn't followed up.", "In r²SCAN+rVV10, a gap as narrow as this crystal's is often half the real one, or less."]}, "run_times": {"this_calculation": ["r²SCAN single point (13 atoms, 30 k-points, spin-polarised, light settings): 25 s on 4 vCPUs (Intel Xeon).", "r²SCAN single point with exchange couplings, stopped by an error (13 atoms, 70 k-points, spin-polarised): 3.7 min on 16 vCPUs (AMD EPYC).", "Together these used 61 vCPU-minutes."]}}